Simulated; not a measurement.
{"formula": "Nb5S2", "space_group": "I4/mmm", "property": "orbital make-up of the electronic states", "method": {"name": "r²SCAN+rVV10, with Löwdin's projections of the states", "program": "our DFT code", "known_error": "In our tests on 61 crystals, our DFT code and VASP agreed within 0.05 eV on a centre and 1 point on a share nine times in ten, but another choice of orbitals often changes a share by 10 to 60% of itself, and typically moves a centre by 0.1 eV, or by 0.3 for an early metal's d and 0.7 for a metal's p."}, "notes": ["Our DFT code projects the states on free atoms' orbitals, made orthogonal by Löwdin's method, and our own script averages over energy, so counts and shares are approximate.", "A shell's centre is the mean energy of the middle 80% of its filled states, over all its element's atoms, and its marks are the means around their 10% and 90% points. Its count includes its share of the bonds, so a formally empty shell has one too.", "Energies are from the Fermi level, and states are counted down to −17 eV. A shell may have gaps between its marks, so its centre is a mean and needn't be a level. Weight in a distant band can pull a mark far out, and the centre too.", "Densities of states are of both spins, and are converged to about 5%, except beside narrow peaks and in dips. Those at the Fermi level are averaged over about 0.1 eV, so beside a steep edge they take in its tail.", "The rest of the states lies in shells that aren't named, such as most elements' outer s, or in no orbital, as between the atoms. Most metals' empty p shells aren't projected on, so their neighbours' counts and shares take in part of that weight."], "caution": "The crystal's structure or ground state is in some doubt; see the notes after the results.", "structure": {"cell": {"a": 3.316, "c": 21.82}, "sites": [["Nb", "2a", 0, 0, 0], ["Nb", "4e", 0, 0, 0.1549], ["Nb", "4e", 0, 0, 0.4259], ["S", "4e", 0, 0, 0.3027]], "relaxed_in": "r²SCAN+rVV10", "starting_structure": "a calculated one, made by putting other elements into a structure from the Materials Project or the Crystallography Open Database and relaxing it with the learned potential PET-OMat"}, "values": {"filled_shells": {"Nb 4d": {"electrons_per_atom": 4.2, "centre_eV": -2.19, "lower_mark_eV": -5.6, "upper_mark_eV": -0.5}, "S 3p": {"electrons_per_atom": 4.4, "centre_eV": -5.44, "lower_mark_eV": -7.2, "upper_mark_eV": -2.9}}, "states_at_the_fermi_level_per_eV_per_atom": 0.68, "mean_states_per_eV_per_atom_in_ranges_from_the_fermi_level": {"−1.5 to 0 eV": 0.85, "−0.3 to 0 eV": 0.61, "0 to 0.3 eV": 0.58, "0 to 1.5 eV": 0.65}, "shares_at_the_fermi_level_percent": {"Nb 4d": 82, "S 3p": 7, "the rest": 11}, "states_at_the_fermi_level_per_eV_per_atom_of_its_element": {"Nb 4d": 0.78, "S 3p": 0.16}}, "ground_state": {"method": "r²SCAN+rVV10", "program": "our DFT code", "energy_above_hull_meV_per_atom": 48, "magnetic_order": "none"}, "notes_on_the_results": {"notes": ["Within 1.5 eV of the Fermi level the density of states, per eV and atom and averaged over about 0.1 eV, is highest (1.10) at −1.15 eV. It stays above half of that from −2.78 to +0.13 eV, which reaches beyond those 1.5 eV. Within 1.5 eV of the Fermi level it is lowest (0.48) at +0.70 eV.", "The remaining notes are on the crystal's structure and ground state.", "The crystal's strongest bonds, judged by their lengths, formed layers before its relaxation, and now form a three-dimensional network."]}, "run_times": {"this_property": ["Our DFT code, r²SCAN+rVV10 single point with density of states (7 atoms, 11×11×11 k-mesh, 20×20×20 k-mesh for the density of states): 22 s on 16 vCPUs (AMD EPYC)."]}}